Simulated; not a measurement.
{"formula": "ZrFe4P2", "space_group": "P4_2/mnm", "property": "dilute substitutional solute", "of": {"solute": "Mo"}, "method": {"name": "r²SCAN supercell, relaxed in a fixed cell and corrected for its strain", "program": "dft", "known_error": "In pure non-magnetic metals, plain r²SCAN missed 22 measured heats of solution by 0.13 eV on average and up to 0.5, 32 changes of volume by 0.6 Å³ and up to 3.8, with transition metals' the worst, and 18 bindings with a vacancy by 0.07 eV and up to 0.2, and all three heats at saturation were 0.3 to 0.7 eV too high; no compound was checked; no magnet was checked in this functional."}, "notes": ["One atom of Mo took the place of one of Fe or Zr or P in a ferromagnetic supercell of 56 atoms that repeats every 9.9 Å, and the atoms were relaxed in the fixed cell. Each of three unlike sites was calculated.", "The remaining notes are on the crystal's structure and ground state.", "r²SCAN can give a metal moments that are too large, or that the real one lacks, and can choose the wrong order."], "structure": {"cell": {"a": 7.029, "c": 3.637}, "sites": [["Zr", "2a", 0, 0, 0], ["Fe", "8i", 0.1598, 0.5898, 0], ["P", "4f", 0.289, 0.289, 0]], "relaxed_in": "r²SCAN", "starting_structure": "a calculated one from the Materials Project"}, "values": {"replaces": "Fe", "heat_of_solution_from_its_element_eV": 0.61, "chemical_potential_of_the_replaced_atom_for_that_heat_from_its_element_eV": -0.03, "heat_of_solution_at_saturation_eV": 0.85, "change_of_volume_Å3_per_solute_atom": 4.2, "solute_moment_μB": -0.1}, "ground_state": {"method": "r²SCAN", "program": "dft", "energy_above_hull_meV_per_atom": 0, "magnetic_order": "ferromagnetic"}, "notes_on_the_results": {"notes": ["Its heat of solution on Fe is 0.61 eV, counted from bcc Mo (space group Im-3m). That is for the growth of the host that favours the solute most, with a chemical potential, counted from the element at 0 K, of −0.03 eV for Fe, in equilibrium with solid ZrP from the Materials Project and solid ZrFe₅P₃ from our own calculations. The heat would be 1.05 eV on Zr and 2.96 eV on P, in the growth that favours each. So those differences needn't be site preferences. The Mo prefers the site of Fe to that of Zr by 0.50 eV where the host is grown poorest in Fe, the site of Fe to that of Zr by 0.40 eV where it is poorest in Zr, and the site of Fe to that of Zr by 0.59 eV where it is poorest in P. At saturation the heat on Fe is 0.85 eV, with chemical potentials, counted from the elements at 0 K, of −0.20 eV for Mo and 0.00 eV for Fe, in equilibrium with elemental Fe, solid ZrP from the Materials Project and solid MoP from the Materials Project. The higher the heat at saturation, the less dissolves.", "With the Mo on Fe, relaxing moves the nearest atoms: 3 P by between 0.02 Å inwards and 0.08 Å outwards; 6 Fe by 0.07 Å outwards. The Mo ends 0.15 Å off the site, and as nearest neighbours has 3 P at 2.36 to 2.42 Å and 6 Fe at 2.54 to 2.65 Å. By the cell's stress and the host's bulk modulus, each atom of Mo would swell the crystal by 4.2 Å³, or 32% of a mean atom's volume. The Mo has a moment of 0.15 μB, against the host's. It changes the crystal's net moment by −4.20 μB.", "On Zr the Mo would change the volume by −6.9 Å³, has a moment of 0.56 μB along the host's, and has 6 P at 2.74 to 2.85 Å and 12 Fe at 3.04 to 3.07 Å. On P it would change the volume by +6.8 Å³, has a moment of 0.51 μB against the host's, and has 6 Fe at 2.41 to 2.44 Å and 1 Zr at 2.84 Å.", "No site between the atoms was calculated. Each cell was relaxed again after the Mo had been pushed 0.3 Å off its place, so that no symmetry could hold it. That gained no more than 0.02 eV. A lower form may still have been missed. Zero-point motion and the entropy of vibrations are left out."]}, "run_times": {"this_property": ["Choice of a supercell: 1 s on 16 vCPUs (Intel Xeon).", "r²SCAN single point, 12 runs (spin-polarised): from 19 s (14 atoms, 800 k-points) to 7.8 min (56 atoms, 200 k-points) on 16 vCPUs, summing to 24 min.", "r²SCAN relaxation in a fixed cell, 9 runs (56 atoms, 3×3×3 k-mesh, spin-polarised): from 38 s (4 steps) to 8.5 min (6 steps) on 16 vCPUs, summing to 30 min.", "Together these used 14 vCPU-hours.", "Its runs, timed or not, include those on the perfect crystal, but not any shared ones behind its elements' energies and its competing phases."]}}